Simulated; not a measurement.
{"title": "Electromigration barriers: the Si vacancy on HfSi(110)", "crystal": {"formula": "HfSi", "structure": "FeB type", "space group": "Pnma (62)", "r²SCAN conventional cell's edges in Å, and its angles": [6.868, 3.771, 5.226, 90.0, 90.0, 90.0]}, "face": "An ideal cut, bare and relaxed, with no search for a reconstruction or segregation. It has Hf and Si outermost. Of this plane's 4 ideal cuts it's the lowest in r²SCAN, at the exact composition. Of the 5 densest lattice planes that were compared, this has the lowest r²SCAN surface energy, as the mean of a cut's two sides. Those cuts are all between whole layers. A face with only part of its top layer wasn't among them, and can be lower.", "method": "Plane-wave PAW DFT, in a periodic slab of 96 atoms, 9.2 Å thick, with its lowest layers held, about 15 Å of vacuum and a dipole correction, at the perfect crystal's lattice at 0 K, with no spin–orbit coupling or zero-point energy. The learned potential PET-MAD proposed the starting structures, and gives none of the values. Structures and vibrations are r²SCAN's, without spin, with 0.25 eV of Gaussian smearing and k-points about 0.24 Å⁻¹ apart. Energies are single points on an interpolated mesh that is twice as fine, extrapolated from 0.15 eV of smearing to none, each with a search for lower electronic and magnetic states at 0.40 Å⁻¹. PBEsol and RPBE take those structures, scaled to their own volumes of the crystal. The smooth cutoff's middle is 360 eV in r²SCAN and 360 eV in the others.", "lab_check": "This method missed its lab check. The main method differed from 11 measured barriers of a metal's own adatom, on faces of Al, Cu, Ir, Rh and W, by 22% on average (9 too high), and gave no value for 1 more. Our limit for passing is 20%. Vacancies, formation energies and compounds' faces are unchecked.", "our_tests": "In r²SCAN, on pure metals, larger slabs moved 47 defects' easiest barriers on average by 5% of their mean size (0.29 eV at most, and 8 by over 10%), their formation energies by 10% (0.22 eV, and 22), and 39 activation energies by 4% (0.28 eV, and 7). Denser k-points moved barriers and activation energies by under 1% on average, and δD's prefactor by up to twofold. Compounds' faces weren't tested so. A search can miss a lower form or route. ", "about": "As this defect travels it carries 1 Si atom the other way. A migration barrier is the highest saddle of the lowest route found on which the defect advances without end, over the lowest form that has the same atoms, which needn't lie on that route. How much it carries depends on its number too, so the activation energy adds its formation energy, with atoms taken from or given to the bulk. That is an effective energy at 300 °C, with the chemical potentials that the bulk's single defects set at the exact composition. δD is its number per area in equilibrium, with its vibrations' entropy, times its diffusion coefficient and an atom's volume, on a terrace with no steps or thermal expansion. Neither δD nor the activation energy is given where it forms for under 0.15 eV in this slab, since a face with so cheap a defect wouldn't stay as it was cut. Rates are from classical harmonic transition-state theory, with the forms in equilibrium with each other, and are poor for barriers under about 0.15 eV. All methods use r²SCAN's vibrations of all the free atoms, in which any mode under 0.7 THz counts as that, but for a saddle's unstable one. Diffusion is that of a walk on the listed hops. A hop with no prefactor of its own takes that of r²SCAN's limiting one, and a form with no vibrations of its own takes the entropy of r²SCAN's lowest. The walk's count of parallel paths can be threefold off. The temperatures stand for a working chip, an accelerated test and the hottest step in making its wiring, at zero pressure. The current's force isn't calculated here. Lengths are in Å, volumes in Å³, charges in e and moments in μB. Bader charges are rough, and are left out where the program found their basins unstable.", "search": {"about": "The potential tried hops of near atoms of either element into an empty site, and of two in a chain where one alone fell back. The defect had to stay within about 5 Å across, with at most three further misplaced atoms or empty sites, and no deeper than 1.6 Å. It sought no saddle over 7 eV. r²SCAN screened the likely hops by single points, and refined the lowest routes by climbing-image elastic bands.", "on the potential": {"forms": 27, "elastic bands": 126}, "in r²SCAN": {"single points": 23, "relaxations": 9, "elastic bands": 14}}, "supercell": [[10.4524, -7.8349, 0.0], [10.4524, 7.8349, 0.0], [0.0, 0.0, 24.0]], "top layers of the clean face, in r²SCAN": {"Si": {"mean Bader charge": -1.29}, "Hf": {"mean Bader charge": 1.34}}, "forms, with energies over each method's lowest": [{"form": 1, "energy, eV": {"r²SCAN": 0.0, "PBEsol": 0.0, "RPBE": 0.0}, "in r²SCAN": {"parts": [{"part": "Si vacancy", "site's depth under the top": 0.1, "neighbours": {"Si": "1 at 2.35", "Hf": "1 at 2.67, 1 at 2.76, 1 at 2.79, 1 at 2.87, 1 at 2.88"}, "neighbours in the perfect cell": {"Si": "1 at 2.43", "Hf": "2 at 2.74, 1 at 2.78, 1 at 2.82, 1 at 2.84"}, "neighbours' mean Bader charges": {"Si": -1.69, "Hf": 1.13}}], "structure": {"elements, in order": "Si20Hf20Si27Hf28", "positions": [[11.1798, -7.0196, 6.9379], [13.7929, -2.5845, 7.2222], [12.3382, -4.0098, 8.5907], [4.4989, 0.4254, 8.875], [11.1798, -0.9999, 10.2435], [5.9536, 0.8153, 6.9379], [8.5667, 5.2504, 7.2222], [7.112, 3.8251, 8.5907], [9.7251, 0.4254, 8.875], [16.4061, -0.9999, 10.2435], [11.1798, 0.8153, 6.9379], [13.7929, 5.2504, 7.2222], [12.3382, 3.8251, 8.5907], [14.9513, 0.4254, 8.875], [11.1798, 6.835, 10.2435], [16.4061, 0.8153, 6.9379], [8.5667, -2.5845, 7.2222], [7.112, -4.0098, 8.5907], [20.1776, 0.4254, 8.875], [5.9536, -0.9999, 10.2435], [3.2708, 0.0178, 6.5], [11.1101, -1.787, 7.6601], [4.5685, 3.0276, 8.1528], [1.9554, 1.2229, 9.3129], [13.7232, -1.7974, 9.8055], [8.497, 0.0178, 6.5], [16.3364, -1.787, 7.6601], [9.7947, 3.0276, 8.1528], [7.1816, 1.2229, 9.3129], [8.497, 6.0375, 9.8055], [13.7232, 0.0178, 6.5], [11.1101, 6.0479, 7.6601], [15.0209, 3.0276, 8.1528], [12.4078, 1.2229, 9.3129], [3.2708, -1.7974, 9.8055], [18.9495, 0.0178, 6.5], [5.8839, -1.787, 7.6601], [9.7947, -4.8073, 8.1528], [17.6341, 1.2229, 9.3129], [8.497, -1.7974, 9.8055], [13.7847, -4.3851, 10.5406], [12.3578, -5.7906, 11.9278], [14.9666, -1.3723, 12.147], [11.1094, -2.7694, 13.4912], [3.3198, 1.7585, 14.0567], [1.8598, 0.2864, 15.3258], [8.5638, 3.45, 10.5237], [7.138, 2.038, 11.8964], [9.7321, 6.4683, 12.1398], [16.3219, -2.7908, 13.5689], [8.533, 1.6992, 13.9843], [7.0816, 0.3015, 15.3254], [9.9072, 4.6862, 15.5726], [13.7841, 3.4399, 10.5309], [12.3595, 2.0307, 11.9215], [4.4953, -1.3692, 12.1434], [11.1411, 5.0626, 13.5012], [13.7649, 1.6672, 14.0052], [12.2983, 0.2652, 15.3249], [4.6771, -3.1528, 15.5668], [8.551, -4.3933, 10.5294], [17.5802, 2.0275, 11.9208], [9.7169, -1.3619, 12.1367], [5.9078, -2.7707, 13.5062], [8.5231, -6.1361, 14.0023], [17.5246, 0.243, 15.3051], [9.8852, -3.1468, 15.5573], [11.0906, -3.5964, 10.9615], [4.57, 1.2325, 11.471], [12.4136, -0.5609, 12.614], [13.6883, -3.5499, 13.1104], [11.0893, -5.3291, 14.2377], [15.0074, -0.6282, 14.69], [12.4678, -2.2999, 15.6239], [5.8774, 4.2517, 10.9755], [9.7939, 1.2378, 11.4567], [17.6412, -0.5706, 12.6152], [8.4873, 4.2563, 13.1238], [5.8842, 2.4717, 14.1643], [9.8015, 7.2621, 14.6579], [17.7514, -2.3116, 15.6486], [11.1029, 4.2358, 10.9696], [15.0189, 1.2235, 11.4676], [1.9683, -0.548, 12.6227], [13.7126, 4.2407, 13.1388], [11.0953, 2.4907, 14.2356], [4.5807, -0.5647, 14.6591], [12.4942, 5.5594, 15.6544], [5.8711, -3.6014, 10.9713], [9.7919, -6.5986, 11.4645], [7.1836, -0.5476, 12.6158], [8.4714, -3.5834, 13.1275], [16.314, 2.4836, 14.2375], [9.7982, -0.569, 14.6586], [7.2602, -2.2671, 15.6559]]}}}, {"form": 2, "energy, eV": {"r²SCAN": 0.22, "PBEsol": 0.24, "RPBE": 0.21}, "in r²SCAN": {"parts": [{"part": "Si vacancy", "site's depth under the top": 0.3}]}}, {"form": 3, "energy, eV": {"r²SCAN": 0.63, "PBEsol": 0.61, "RPBE": 0.6}, "in r²SCAN": {"parts": [{"part": "Si vacancy", "site's depth under the top": 0.3}], "other atoms far off any site, with that distance": [["Hf", 2.11]]}}, {"form": 4, "energy, eV": {"r²SCAN": 0.85, "PBEsol": 0.75, "RPBE": 0.69}, "in r²SCAN": {"parts": [{"part": "Hf vacancy", "site's depth under the top": 0.0}, {"part": "Hf on Si's site", "site's depth under the top": 0.1, "moment": 0.41}], "the parts' distances from each other, from an antisite's lattice site": [2.78]}}, {"form": 5, "energy, eV": {"r²SCAN": 1.46, "PBEsol": 1.31, "RPBE": 1.29}, "in r²SCAN": {"parts": [{"part": "Si vacancy", "site's depth under the top": 0.1}, {"part": "Si vacancy", "site's depth under the top": 0.3}, {"part": "Si on Hf's site", "site's depth under the top": 0.0}, {"part": "Hf adatom", "height over the top": 0.17, "straight beneath": "no atom", "neighbours": {"Si": "1 at 2.57, 1 at 2.73, 1 at 2.82, 1 at 3.12, 1 at 3.31", "Hf": "1 at 2.91, 1 at 2.94"}, "moment": 0.11}], "the parts' distances from each other, from an antisite's lattice site": [4.21, 2.74, 3.24, 2.59, 4.57, 1.99], "other atoms far off any site, with that distance": [["Si", 0.8]]}}, {"form": 6, "energy, eV": {"r²SCAN": 1.49, "PBEsol": 1.27, "RPBE": 1.28}, "in r²SCAN": {"parts": [{"part": "Si vacancy", "site's depth under the top": 0.3}, {"part": "Si on Hf's site", "site's depth under the top": 0.0}, {"part": "Hf on Si's site", "site's depth under the top": 0.1, "moment": 0.24}], "the parts' distances from each other, from an antisite's lattice site": [2.59, 4.44, 2.78], "other atoms far off any site, with that distance": [["Si", 0.68]]}}, {"form": 7, "energy, eV": {"r²SCAN": 1.9, "PBEsol": 1.71, "RPBE": 1.72}, "in r²SCAN": {"parts": [{"part": "Si vacancy", "site's depth under the top": 0.1}], "other atoms far off any site, with that distance": [["Hf", 1.78], ["Si", 0.93]]}}, {"form": 8, "energy, eV": {"r²SCAN": 2.0, "PBEsol": 1.89, "RPBE": 1.81}, "in r²SCAN": {"parts": [{"part": "Si vacancy", "site's depth under the top": 0.1}, {"part": "Hf vacancy", "site's depth under the top": 0.0}, {"part": "Hf on Si's site", "site's depth under the top": 0.3, "moment": 0.13}, {"part": "Si adatom", "height over the top": -0.03, "straight beneath": "Si, 5.1 down", "neighbours": {"Si": "1 at 2.32", "Hf": "1 at 2.70, 1 at 2.80, 1 at 2.91, 1 at 2.95"}}], "the parts' distances from each other, from an antisite's lattice site": [7.44, 5.22, 2.15, 2.59, 5.45, 3.1], "other atoms far off any site, with that distance": [["Hf", 0.84]]}}], "hops, with energies likewise": [{"hop": 1, "from form": 1, "to form": 4, "moves": ["Hf goes 2.54 Å, from Hf's site to Si's site"], "saddle, eV": {"r²SCAN": 1.38, "PBEsol": 1.26, "RPBE": 1.27}}, {"hop": 2, "from form": 6, "to form": 4, "moves": ["Si goes 2.01 Å, from Hf's site to Si's site"], "saddle, eV": {"r²SCAN": 1.54, "PBEsol": 1.31, "RPBE": 1.31}}, {"hop": 3, "from form": 1, "to form": 5, "moves": ["Hf goes 1.95 Å, from Hf's site to off the sites", "Si goes 1.85 Å, from Si's site to Hf's site"], "saddle, eV": {"r²SCAN": 1.57, "PBEsol": 1.45, "RPBE": 1.38}}, {"hop": 4, "from form": 7, "to form": 1, "moves": ["Si goes 1.8 Å, from off the sites to Si's site", "Hf goes 1.76 Å, from off the sites to Hf's site"], "saddle, eV": {"r²SCAN": 1.94, "PBEsol": 1.72, "RPBE": 1.72}}, {"hop": 5, "from form": 3, "to form": 5, "moves": ["Si goes 2.98 Å, from Si's site to Hf's site"], "saddle, eV": {"r²SCAN": 1.97, "PBEsol": 1.86, "RPBE": 1.75}}, {"hop": 6, "from form": 2, "to form": 8, "moves": ["Si goes 2.16 Å, from Si's site to off the sites", "Hf goes 1.46 Å, from Hf's site to Si's site"], "saddle, eV": {"r²SCAN": 2.04, "PBEsol": 1.92, "RPBE": 1.86}}, {"hop": 7, "from form": 6, "to form": 7, "moves": ["Hf goes 2.29 Å, from Si's site to off the sites"], "saddle, eV": {"r²SCAN": 2.25, "PBEsol": 2.0, "RPBE": 2.02}}, {"hop": 8, "from form": 1, "to form": 2, "moves": ["Si goes 4.11 Å, from Si's site to Si's site", "Hf swings aside and back"], "saddle, eV": {"r²SCAN": 2.41, "PBEsol": 2.4, "RPBE": 2.11}}, {"hop": 9, "from form": 3, "to form": 7, "moves": ["Si goes 3.14 Å, from Si's site to off the sites"], "saddle, eV": {"r²SCAN": 2.56, "PBEsol": 2.43, "RPBE": 2.29}, "r²SCAN Vineyard prefactor from form 1, THz": 55.0}, {"hop": 10, "from form": 1, "to form": 8, "moves": ["Si goes 3.11 Å, from Si's site to off the sites", "Hf goes 1.75 Å, from Hf's site to Si's site"], "saddle, eV": {"r²SCAN": 2.71, "PBEsol": 2.56, "RPBE": 2.45}, "r²SCAN Vineyard prefactor from form 1, THz": 140.0}], "directions": {"along [001]": {"the hops in one period of r²SCAN's route, each in some orientation and sense": [9, 4, 3, 5], "limiting hop": {"r²SCAN": 9, "PBEsol": 9, "RPBE": 9}, "migration barrier, eV": {"r²SCAN": 2.56, "PBEsol": 2.43, "RPBE": 2.29, "spread": "0.27 eV, or 11% of their mean size"}, "activation energy, with its formation, eV": {"r²SCAN": 4.8, "PBEsol": 4.61, "RPBE": 4.38, "spread": "0.42 eV, or 9% of their mean size"}, "rates": {"r²SCAN unstable mode, i THz": 3.3, "r²SCAN Vineyard prefactor from form 1, in the fixed cell, THz": 55.0, "log10 of the passages over one such saddle each way, per second, over the number of defects in the lowest form": {"100 °C": {"r²SCAN": -20.8, "PBEsol": -19.0, "RPBE": -17.2, "spread": 3.6}, "300 °C": {"r²SCAN": -8.8, "PBEsol": -7.6, "RPBE": -6.4, "spread": 2.4}, "400 °C": {"r²SCAN": -5.4, "PBEsol": -4.4, "RPBE": -3.4, "spread": 2.0}}}, "log10 of the defect's own diffusion coefficient at 300 °C, in cm²/s": {"r²SCAN": -23.3, "PBEsol": -22.1, "RPBE": -20.9}, "log10 of δD, in cm³/s": {"100 °C": {"r²SCAN": -73.2, "PBEsol": -70.6, "RPBE": -67.5, "spread": 5.7}, "300 °C": {"r²SCAN": -50.5, "PBEsol": -48.8, "RPBE": -46.8, "spread": 3.7}, "400 °C": {"r²SCAN": -44.2, "PBEsol": -42.8, "RPBE": -41.1, "spread": 3.1}}, "limiting saddle, in r²SCAN": {"moving atoms": [{"element": "Si", "off the straight line": 0.31, "neighbours": {"Hf": "1 at 2.52, 1 at 2.58, 1 at 2.83", "Si": "1 at 3.10"}, "Bader charge": -1.07}], "structure": {"elements, in order": "Si20Hf20Si27Hf28", "positions": [[11.1798, -7.0196, 6.9379], [13.7929, -2.5845, 7.2222], [12.3382, -4.0098, 8.5907], [4.4989, 0.4254, 8.875], [11.1798, -0.9999, 10.2435], [5.9536, 0.8153, 6.9379], [8.5667, 5.2504, 7.2222], [7.112, 3.8251, 8.5907], [9.7251, 0.4254, 8.875], [16.4061, -0.9999, 10.2435], [11.1798, 0.8153, 6.9379], [13.7929, 5.2504, 7.2222], [12.3382, 3.8251, 8.5907], [14.9513, 0.4254, 8.875], [11.1798, 6.835, 10.2435], [16.4061, 0.8153, 6.9379], [8.5667, -2.5845, 7.2222], [7.112, -4.0098, 8.5907], [20.1776, 0.4254, 8.875], [5.9536, -0.9999, 10.2435], [3.2708, 0.0178, 6.5], [11.1101, -1.787, 7.6601], [4.5685, 3.0276, 8.1528], [1.9554, 1.2229, 9.3129], [13.7232, -1.7974, 9.8055], [8.497, 0.0178, 6.5], [16.3364, -1.787, 7.6601], [9.7947, 3.0276, 8.1528], [7.1816, 1.2229, 9.3129], [8.497, 6.0375, 9.8055], [13.7232, 0.0178, 6.5], [11.1101, 6.0479, 7.6601], [15.0209, 3.0276, 8.1528], [12.4078, 1.2229, 9.3129], [3.2708, -1.7974, 9.8055], [18.9495, 0.0178, 6.5], [5.8839, -1.787, 7.6601], [9.7947, -4.8073, 8.1528], [17.6341, 1.2229, 9.3129], [8.497, -1.7974, 9.8055], [13.7799, -4.3852, 10.5295], [12.3565, -5.8102, 11.9096], [14.9383, -1.3578, 12.1496], [11.1353, -2.7711, 13.5186], [3.2531, 1.6494, 13.9602], [15.1154, -3.118, 15.5727], [8.5499, 3.4437, 10.5268], [7.1079, 2.0329, 11.9104], [9.7447, 6.4393, 12.1526], [16.3482, -2.7652, 13.5052], [8.4467, 1.6929, 13.9699], [7.1245, 0.2728, 15.3295], [9.8686, 4.4828, 15.5683], [13.7999, 3.4628, 10.5201], [12.4011, 2.0299, 11.847], [4.4954, -1.3689, 12.1445], [11.2164, 5.0768, 13.7224], [13.7469, 1.7285, 13.9702], [12.2467, 0.3881, 15.3858], [3.1434, -2.2944, 15.6592], [8.5611, -4.3931, 10.5271], [17.5915, 2.0354, 11.9146], [9.7243, -1.3768, 12.139], [5.8804, -2.7871, 13.5528], [8.5353, -6.1692, 14.0209], [17.5087, 0.2913, 15.3461], [9.8964, -3.1565, 15.5803], [11.1014, -3.5999, 10.9781], [4.5612, 1.2335, 11.4558], [12.4031, -0.5389, 12.6496], [13.6993, -3.5847, 13.1436], [11.0771, -5.3336, 14.1898], [15.0109, -0.5437, 14.6727], [12.4738, -2.2122, 15.6626], [5.8599, 4.2421, 10.9653], [9.7698, 1.2275, 11.4402], [17.6488, -0.5578, 12.6266], [8.4688, 4.2567, 13.111], [5.819, 2.5041, 14.2232], [9.6993, 7.1754, 14.6773], [17.7321, -2.2826, 15.6445], [11.0989, 4.2556, 11.0086], [15.0353, 1.2455, 11.4731], [1.946, -0.5402, 12.6716], [13.7131, 4.252, 13.142], [10.9654, 2.3932, 13.9478], [4.6883, -0.5095, 14.6256], [12.5447, 3.278, 15.9844], [5.8823, -3.5803, 10.9743], [9.7934, -6.6127, 11.4663], [7.1825, -0.5723, 12.6007], [8.495, -3.5969, 13.1342], [16.3159, 2.4711, 14.1749], [9.757, -0.5785, 14.6582], [7.2596, -2.2955, 15.6445]]}}}, "across [001]": {"the hops in one period of r²SCAN's route, each in some orientation and sense": [10, 6, 8], "limiting hop": {"r²SCAN": 10, "PBEsol": 10, "RPBE": 10}, "migration barrier, eV": {"r²SCAN": 2.71, "PBEsol": 2.56, "RPBE": 2.45, "spread": "0.26 eV, or 10% of their mean size"}, "activation energy, with its formation, eV": {"r²SCAN": 4.95, "PBEsol": 4.74, "RPBE": 4.53, "spread": "0.42 eV, or 9% of their mean size"}, "rates": {"r²SCAN unstable mode, i THz": 2.1, "r²SCAN Vineyard prefactor from form 1, in the fixed cell, THz": 140.0, "log10 of the passages over one such saddle each way, per second, over the number of defects in the lowest form": {"100 °C": {"r²SCAN": -22.4, "PBEsol": -20.4, "RPBE": -18.9, "spread": 3.5}, "300 °C": {"r²SCAN": -9.7, "PBEsol": -8.3, "RPBE": -7.4, "spread": 2.3}, "400 °C": {"r²SCAN": -6.1, "PBEsol": -5.0, "RPBE": -4.2, "spread": 1.9}}}, "log10 of the defect's own diffusion coefficient at 300 °C, in cm²/s": {"r²SCAN": -23.9, "PBEsol": -22.6, "RPBE": -21.6}, "log10 of δD, in cm³/s": {"100 °C": {"r²SCAN": -74.5, "PBEsol": -71.6, "RPBE": -68.8, "spread": 5.7}, "300 °C": {"r²SCAN": -51.1, "PBEsol": -49.3, "RPBE": -47.5, "spread": 3.6}, "400 °C": {"r²SCAN": -44.7, "PBEsol": -43.1, "RPBE": -41.6, "spread": 3.1}}, "limiting saddle, in r²SCAN": {"moving atoms": [{"element": "Si", "off the straight line": 0.68, "neighbours": {"Si": "1 at 2.30", "Hf": "1 at 2.79, 1 at 2.89, 1 at 3.03"}, "Bader charge": -0.74}, {"element": "Hf", "off the straight line": 0.04, "neighbours": {"Si": "1 at 2.77, 1 at 2.79, 1 at 3.22, 2 at 3.37", "Hf": "1 at 2.90, 2 at 2.97"}, "Bader charge": 0.72, "moment": 0.16}], "structure": {"elements, in order": "Si20Hf20Si27Hf28", "positions": [[11.1798, -7.0196, 6.9379], [13.7929, -2.5845, 7.2222], [12.3382, -4.0098, 8.5907], [4.4989, 0.4254, 8.875], [11.1798, -0.9999, 10.2435], [5.9536, 0.8153, 6.9379], [8.5667, 5.2504, 7.2222], [7.112, 3.8251, 8.5907], [9.7251, 0.4254, 8.875], [16.4061, -0.9999, 10.2435], [11.1798, 0.8153, 6.9379], [13.7929, 5.2504, 7.2222], [12.3382, 3.8251, 8.5907], [14.9513, 0.4254, 8.875], [11.1798, 6.835, 10.2435], [16.4061, 0.8153, 6.9379], [8.5667, -2.5845, 7.2222], [7.112, -4.0098, 8.5907], [20.1776, 0.4254, 8.875], [5.9536, -0.9999, 10.2435], [3.2708, 0.0178, 6.5], [11.1101, -1.787, 7.6601], [4.5685, 3.0276, 8.1528], [1.9554, 1.2229, 9.3129], [13.7232, -1.7974, 9.8055], [8.497, 0.0178, 6.5], [16.3364, -1.787, 7.6601], [9.7947, 3.0276, 8.1528], [7.1816, 1.2229, 9.3129], [8.497, 6.0375, 9.8055], [13.7232, 0.0178, 6.5], [11.1101, 6.0479, 7.6601], [15.0209, 3.0276, 8.1528], [12.4078, 1.2229, 9.3129], [3.2708, -1.7974, 9.8055], [18.9495, 0.0178, 6.5], [5.8839, -1.787, 7.6601], [9.7947, -4.8073, 8.1528], [17.6341, 1.2229, 9.3129], [8.497, -1.7974, 9.8055], [13.7827, -4.3831, 10.5367], [12.315, -5.7979, 11.9157], [14.9631, -1.3831, 12.1491], [11.1359, -2.8382, 13.5109], [3.3136, 1.584, 13.7706], [2.9554, 1.546, 16.0458], [8.5709, 3.4518, 10.5333], [7.1498, 2.0527, 11.9186], [9.7429, 6.4438, 12.1185], [16.3316, -2.8075, 13.5763], [8.5631, 1.7175, 13.9941], [7.2072, 0.3022, 15.3426], [9.9647, 4.7923, 15.6206], [13.7817, 3.4394, 10.5434], [12.3573, 2.0343, 11.9488], [4.5179, -1.3613, 12.1401], [11.2199, 5.1479, 13.6411], [13.7492, 1.6794, 14.0247], [12.3109, 0.2226, 15.3387], [4.6892, -3.0474, 15.5256], [8.5512, -4.3952, 10.5323], [17.5741, 2.0353, 11.9308], [9.7454, -1.3757, 12.139], [5.938, -2.7555, 13.4942], [8.5187, -6.0787, 14.0381], [17.4772, 0.285, 15.3072], [9.9202, -3.181, 15.561], [11.0925, -3.5985, 10.9618], [4.6021, 1.2435, 11.4406], [12.418, -0.5777, 12.6198], [13.7114, -3.5803, 13.107], [11.1995, -5.4497, 14.3802], [14.9933, -0.6297, 14.6777], [12.5009, -2.3792, 15.6582], [5.8841, 4.252, 10.9755], [9.8048, 1.2367, 11.4655], [17.6387, -0.5728, 12.6131], [8.5155, 4.2705, 13.1322], [5.8649, 2.4489, 14.2132], [9.6497, 7.2818, 14.6029], [17.7611, -2.2661, 15.6458], [11.1159, 4.2471, 11.0161], [15.0105, 1.2251, 11.4745], [1.9633, -0.5626, 12.5355], [13.7295, 4.2706, 13.1592], [11.1024, 2.5317, 14.2914], [4.7415, -0.4854, 14.6748], [12.4556, 6.8208, 15.4736], [5.8624, -3.603, 10.9736], [9.7682, -6.612, 11.469], [7.2236, -0.5446, 12.6096], [8.4936, -3.577, 13.118], [16.2839, 2.5267, 14.2469], [9.8334, -0.5939, 14.6539], [7.3015, -2.2875, 15.6361]]}}}}, "for reference, copper's vacancy on (111), calculated alike": {"migration barrier, eV": {"r²SCAN": 0.74, "PBEsol": 0.75, "RPBE": 0.63}, "activation energy, with its formation, eV": {"r²SCAN": 1.61, "PBEsol": 1.68, "RPBE": 1.35}}, "doubts": ["In r²SCAN the Hf vacancy on (110) forms for under 0.15 eV, so in equilibrium this face wouldn't stay as it was cut.", "Some of these results are doubtful; see the notes after them."], "notes_on_the_results": {"doubts": ["The search found other magnetic states, lower by up to 0.11 eV in r²SCAN and 0.03 eV in RPBE. Their energies are used, but their structures weren't relaxed again. r²SCAN tends to overstate metals' magnetism.", "We chose this cut among ideal ones. ", "In r²SCAN the Si adatom on (110) forms for under 0.15 eV, so in equilibrium this face wouldn't stay as it was cut."]}, "run_times": ["r²SCAN relaxation of the crystal, and its stresses in each functional, in the DFT code (8 atoms): 178 s on 16 vCPUs (Intel Xeon).", "r²SCAN relaxation of the clean face in the DFT code (24 atoms): 72 s on 16 vCPUs (Intel Xeon).", "r²SCAN relaxation, 6 runs (95 to 96 atoms): 39 to 150 s each on 16 vCPUs (AMD EPYC, Intel Xeon, Intel Xeon 6975P-C).", "r²SCAN single point, with a search for lower electronic states, in the DFT code, 19 runs (95 to 96 atoms): 338 to 4,993 s each on 16 vCPUs (AMD EPYC, AMD EPYC 9755, Intel Xeon, Intel Xeon 6975P-C).", "PBEsol single point, with a search for lower electronic states, in the DFT code, 19 runs (95 to 96 atoms): 191 to 1,065 s each on 16 vCPUs (AMD EPYC, Intel Xeon, Intel Xeon 6975P-C).", "RPBE single point, with a search for lower electronic states, in the DFT code, 19 runs (95 to 96 atoms): 190 to 2,061 s each on 16 vCPUs (AMD EPYC, AMD EPYC 9755, Intel Xeon, Intel Xeon 6975P-C, Intel Xeon Platinum 8259CL, Intel Xeon Platinum 8488C).", "r²SCAN vibrations in the DFT code (96 atoms): 9,994 s on 16 vCPUs (Intel Xeon).", "search for forms and paths on a learned potential, 2 runs (95 atoms): 720 to 758 s each on 16 vCPUs (AMD EPYC, Intel Xeon).", "r²SCAN single points on proposed structures in the DFT code, 2 runs (95 atoms): 84 to 646 s each on 16 vCPUs (AMD EPYC, Intel Xeon).", "r²SCAN climbing-image elastic band in the DFT code, 2 runs (95 atoms): 833 to 1,169 s each on 16 vCPUs (AMD EPYC).", "r²SCAN climbing-image elastic band in the DFT code, 12 runs (95 atoms): 24 to 51 s each on one H100.", "r²SCAN vibrations, for some of the atoms, in the DFT code, 11 runs (95 atoms): 125 to 141 s each on one H100.", "r²SCAN single points on proposed structures in the DFT code, 3 runs (95 atoms): 12 to 19 s each on one H100.", "r²SCAN relaxation, 4 runs (95 atoms): 12 to 13 s each on one H100.", "r²SCAN vibrations, for some of the atoms, in the DFT code (95 atoms): 7,263 s on 16 vCPUs (Intel Xeon)."]}